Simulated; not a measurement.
{"formula": "SrPaNbO6", "space_group": "P-31c", "property": "relaxed structure and formation energy", "method": {"name": "r²SCAN", "program": "dft", "known_error": "On compounds of Pa to Cm in our tests, with or without rVV10, it missed over 50 measured formation enthalpies by 0.07 to 0.08 eV per atom and 147 volumes by 2.2% on average. Its competing phases and elements may have used any of our builds. Put on one zero, their energies agreed within 0.13 meV per atom in nine of ten, but about one magnetic run in fifty ended in another state."}, "notes": ["A learned potential took the relaxation's first steps, and DFT finished it. No distortion of lower symmetry was looked for, except any that an order of spins or orbitals brings, so the crystal may be unstable against one.", "The values with spin–orbit coupling rest on a further run, with no atom moved. All the others leave it out. With Pa to Cm we haven't tested the coupling's effect on the formation energy against measurement, and it can differ much between functionals and between programs.", "The hull is built from a list of measured and predicted phases of these elements, in the same method. Most of those were relaxed by a learned potential and then loosely by DFT, which in a few left the potential's cell as it was.", "In our tests the cohesive energies of 22 transition metals missed by 0.4 eV per atom on average, and a compound carries its elements' errors in proportion.", "In our tests the cohesive energies of Th to Cm missed by up to 1 eV per atom.", "Our list of phases has no other structure of this formula, so none was compared.", "Few compounds of Pa have been made, so a missing competing phase is likelier than usual.", "Protactinium has no stable isotope, so this crystal is radioactive.", "Where empty 5f levels set the gap, that in r²SCAN can be far narrower than a hybrid functional's, and we haven't tested it against measurement.", "With spin–orbit coupling a gap in r²SCAN is usually too narrow, so it needn't be nearer the real one than the gap without."], "values": {"formation_energy_eV_per_atom": -3.398, "energy_above_hull_meV_per_atom": 99, "cohesive_energy_eV_per_atom": 6.91, "band_gap_eV": 3.8, "gap_is_direct": false, "least_direct_gap_eV": 3.87, "density_g_per_cm3": 5.97, "volume_Å3_per_atom": 15.68, "magnetic_order": "none", "formation_energy_with_spin_orbit_eV_per_atom": -3.411, "band_gap_with_spin_orbit_eV": 3.5, "least_direct_gap_with_spin_orbit_eV": 3.57, "dimensions_of_bonding": 3, "is_polar": false, "nearest_neighbours_Å": {"Nb–O": 2.0, "Pa–O": 2.17, "Sr–O": 2.57}, "neighbours": {"Sr": "6 O at 2.57 Å [SrO₆ octahedron]", "Pa": "6 O at 2.17 Å [PaO₆ octahedron, angles 73 to 98°]", "Nb": "6 O at 2.00 Å [NbO₆ octahedron, angles 81 to 94°]", "O": "1 Nb at 2.00 Å, 1 Pa at 2.17 Å and 1 Sr at 2.57 Å"}, "shortest_distances_of_other_pairs_Å": {"Pa–Nb": 3.26}, "lowest_mixture_of_other_formulas": [{"formula": "SrNb2O6", "space_group": "P2_1/c", "share_of_atoms": 0.5, "formation_energy_eV_per_atom": -3.131, "structure_is_from": "the Materials Project"}, {"formula": "SrPa2O6", "space_group": "C2/m", "share_of_atoms": 0.5, "formation_energy_eV_per_atom": -3.865, "structure_is_from": "our own calculations"}], "energy_above_that_mixture_meV_per_atom": 99}, "structure": {"cell": {"a": 5.652, "c": 10.201}, "sites": [["Sr", "2b", 0, 0, 0], ["Pa", "2c", "1/3", "2/3", 0.25], ["Nb", "2d", "2/3", "1/3", 0.25], ["O", "12i", 0.023, 0.3839, 0.6443]], "relaxed_in": "r²SCAN", "before_relaxation": {"source": "a calculated one from the Alexandria database", "space_group": "P-31c", "cell": {"a": 5.69, "c": 10.402}, "sites": [["Sr", "2b", 0, 0, 0], ["Pa", "2c", "1/3", "2/3", 0.25], ["Nb", "2d", "2/3", "1/3", 0.25], ["O", "12i", 0.0201, 0.3818, 0.6448]]}}, "notes_on_the_results": {"notes": ["Through its 6 O, Sr shares corners with 6 Pa and 6 Nb. Through its 6 O, Pa shares edges with 3 Nb, and corners with 6 Sr. Through its 6 O, Nb shares edges with 3 Pa, and corners with 6 Sr.", "The formation energy is relative to fcc Sr (ferromagnetic in r²SCAN, unlike the real metal; the moments lower that metal by about 8 meV per Sr atom), tetragonal Pa, bcc Nb and O₂ molecules.", "No moments survive from a start with parallel spins.", "The band gap is indirect, from a point near k = (0.33, 0.33, 0.08) to M. The least direct gap lies at a point near k = (0.29, 0.29, 0). Here k is in the reciprocal axes of the conventional cell."]}, "run_times": {"relaxation_and_ground_state": ["The learned potential PET-MAD, first guess at the structure, which DFT may not use (18 atoms): 16 s on 4 vCPUs (AMD EPYC).", "r²SCAN single point, 3 runs (18 atoms): from 15 s (32 k-points) to 55 s (196 k-points) on 4 vCPUs (Intel Xeon), summing to 95 s.", "r²SCAN relaxation (18 atoms, 48 k-points, 6 steps): 40 s on 4 vCPUs (Intel Xeon).", "r²SCAN single point with band energies, 3 runs (18 atoms, 48 k-points): from 32 s (bands at 19 k-points) to 55 s (bands at 37 k-points) on 4 vCPUs (Intel Xeon), summing to 2.1 min.", "r²SCAN single point with band energies (18 atoms, 48 k-points, bands at 42 k-points): 11 s on 16 vCPUs (Intel Xeon).", "r²SCAN+SOC single point with band energies, 2 runs (18 atoms, 32 k-points): 16 s (bands at 10 k-points) and 19 s (with a search for the band edges over many further k-points) on 16 vCPUs (Intel Xeon).", "Together these used 31 vCPU-minutes."]}}